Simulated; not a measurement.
{"formula": "Eu2ZnP2", "space_group": "Cmc2_1", "property": "Mössbauer parameters", "of": {"nucleus": "151Eu"}, "method": {"name": "r²SCAN", "program": "dft", "known_error": "In our tests its isomer shifts missed 26 measured ones by 1.3 mm/s on average, of a range of 14."}, "notes": ["The parameters are for atoms at rest. Velocities are for the γ ray of 21.54 keV. The coupling is eQVzz, for the ground level's tabulated quadrupole moment Q of +903 mb (Stone, IAEA, INDC(NDS)-0833, 2021). A site's number counts its element's sites in the structure's order.", "The isomer shift is against EuF₃, from the density at the nucleus by a straight line that is fitted to the measured shifts of 26 sites. It spreads the shifts of Eu(II) about half as widely again as they are measured. For Eu(III) it has held only in oxides and a fluoride. Beside Cl and Br, r²SCAN left that ion partly divalent, and its shift 4 mm/s too low. We haven't compared this nucleus's calculated couplings with measured ones.", "Spin–orbit coupling is left out, which can move the gradients at and beside Eu. In our tests it moved some heavy elements' by next to nothing, and Bi's in Bi₂Se₃ by over half.", "The gradients are those of the magnetic state, whose order, uneven filling of the orbitals or slight distortion can give a site a gradient or an asymmetry that the structure's symmetry forbids.", "In a metal, Eu that is really trivalent or of intermediate valence can come out too nearly divalent, with a shift that is several mm/s too low.", "The remaining notes are on the crystal's structure and ground state.", "r²SCAN can make the volume of a compound of divalent Eu 5% too small.", "r²SCAN can choose the wrong magnetic order in a metal."], "caution": "The crystal's structure or ground state is in some doubt; see the notes after the results.", "values": {"sites": {"Eu1": {"isomer_shift_mm_per_s": -8.5, "quadrupole_coupling_mm_per_s": 10.57, "Vzz_1e21_V_per_m2": 8.41, "asymmetry": 0.36, "Vzz_axis": "along b"}, "Eu2": {"isomer_shift_mm_per_s": -10.1, "quadrupole_coupling_mm_per_s": 14.35, "Vzz_1e21_V_per_m2": 11.4, "asymmetry": 0.35, "Vzz_axis": "at 35° to its shortest bond (to P)"}}, "mean_isomer_shift_mm_per_s": -9.3}, "structure": {"cell": {"a": 4.129, "b": 15.745, "c": 7.221}, "sites": [["Eu", "4a", 0, 0.0354, 0], ["Eu", "4a", 0, 0.2055, 0.3317], ["Zn", "4a", 0, 0.4042, 0.1459], ["P", "4a", 0, 0.1674, 0.7274], ["P", "4a", 0, 0.4384, 0.7977]], "relaxed_in": "r²SCAN", "starting_structure": "a measured one from the Crystallography Open Database"}, "ground_state": {"method": "r²SCAN", "program": "dft", "energy_above_hull_meV_per_atom": 0, "magnetic_order": "ferromagnetic"}, "notes_on_the_results": {"notes": ["No hyperfine field is given, since in our tests at Eu and Gd its contact part was 3 to 8 times the whole measured field.", "The remaining notes are on the crystal's structure and ground state.", "r²SCAN puts europium's filled 4f states too high, which often closes a gap, and then makes its magnetic order unreliable. In that functional the crystal's electrons nearly fill whole bands, so the real one may well be a semiconductor."]}, "run_times": {"this_property": ["r²SCAN single point with electric field gradients, 2 runs (10 atoms, spin-polarised): 1.9 min (800 k-points) and 3.0 min (1,728 k-points) on 16 vCPUs (AMD EPYC)."]}}